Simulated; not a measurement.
{"formula": "ScPt3Zn2", "space_group": "P4/mmm", "property": "orbital make-up of the electronic states", "method": {"name": "r²SCAN, with Löwdin's projections of the states", "program": "our DFT code", "known_error": "In our tests on 61 crystals, our DFT code and VASP agreed within 0.05 eV on a centre and 1 point on a share nine times in ten, but another choice of orbitals often changes a share by 10 to 60% of itself, and typically moves a centre by 0.1 eV, or by 0.3 for an early metal's d and 0.7 for a metal's p."}, "notes": ["Our DFT code projects the states on free atoms' orbitals, made orthogonal by Löwdin's method, and our own script averages over energy, so counts and shares are approximate.", "A shell's centre is the mean energy of the middle 80% of its filled states, over all its element's atoms, and its marks are the means around their 10% and 90% points. Its count includes its share of the bonds, so a formally empty shell has one too.", "In our tests against measurement (in arXiv:1505.05245 and arXiv:2007.11150), r²SCAN put the d states of Zn and Cd 1.6 to 3.2 eV too high.", "Energies are from the Fermi level, and states are counted down to −12 eV, or −17 for Sc 3d and Zn 3d. A shell may have gaps between its marks, so its centre is a mean and needn't be a level. Weight in a distant band can pull a mark far out, and the centre too.", "Densities of states are of both spins, and are converged to about 5%, except beside narrow peaks and in dips. Those at the Fermi level are averaged over about 0.1 eV, so beside a steep edge they take in its tail.", "The rest of the states lies in shells that aren't named, such as most elements' outer s, or in no orbital, as between the atoms. Most metals' empty p shells aren't projected on, so their neighbours' counts and shares take in part of that weight.", "The d shell of Sc is wide enough to take in part of the neighbours' states, so its weight in the filled states and at the Fermi level can be too high.", "These states are calculated without spin–orbit coupling, which would split Pt 5d."], "values": {"filled_shells": {"Sc 3d": {"electrons_per_atom": 1.9, "centre_eV": -2.96, "lower_mark_eV": -5.3, "upper_mark_eV": -0.4}, "Pt 5d": {"electrons_per_atom": 9.2, "centre_eV": -3.71, "lower_mark_eV": -5.9, "upper_mark_eV": -2.1}, "Zn 3d": {"electrons_per_atom": 10.0, "centre_eV": -7.55, "lower_mark_eV": -8.0, "upper_mark_eV": -6.3}}, "states_at_the_fermi_level_per_eV_per_atom": 0.3, "mean_states_per_eV_per_atom_in_ranges_from_the_fermi_level": {"−1.5 to 0 eV": 0.28, "−0.3 to 0 eV": 0.26, "0 to 0.3 eV": 0.29, "0 to 1.5 eV": 0.52}, "shares_at_the_fermi_level_percent": {"Pt 5d": 34, "Sc 3d": 34, "Zn 3d": 1, "the rest": 31}, "states_at_the_fermi_level_per_eV_per_atom_of_its_element": {"Sc 3d": 0.6, "Pt 5d": 0.2, "Zn 3d": 0.007}}, "structure": {"cell": {"a": 2.955, "c": 10.396}, "sites": [["Sc", "1a", 0, 0, 0], ["Pt", "1d", 0.5, 0.5, 0.5], ["Pt", "2h", 0.5, 0.5, 0.1831], ["Zn", "2g", 0, 0, 0.3433]], "relaxed_in": "r²SCAN", "starting_structure": "a calculated one from the Alexandria database"}, "ground_state": {"method": "r²SCAN", "program": "our DFT code", "energy_above_hull_meV_per_atom": 69, "magnetic_order": "none"}, "notes_on_the_results": {"notes": ["Within 1.5 eV of the Fermi level the density of states, per eV and atom and averaged over about 0.1 eV, is highest (0.72) at +0.90 eV. Within 1.5 eV of the Fermi level it is lowest (0.22) at −0.40 eV."]}, "run_times": {"this_property": ["Our DFT code, r²SCAN single point with density of states (6 atoms, 576 k-points, 3,388-point k-mesh for the density of states): 48 s on 4 vCPUs (Intel Xeon)."]}}